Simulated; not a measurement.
{"formula": "Au2AsTe", "space_group": "Cm", "property": "optical response and colour of a metal", "method": {"name": "r²SCAN+rVV10", "program": "dft", "known_error": "In our tests on 21 metals, its reflectance near 633 nm missed the measured one by 4 percentage points in the median, but by 19 to 28 in copper, TiN and AuAl₂, and in an earlier test by 38 in VN."}, "notes": ["The spectrum is that of independent particles, without local fields or spin–orbit coupling. The free electrons' damping isn't calculated, but taken as 0.1 eV. The transitions between bands are smeared by 0.1 eV, and their lifetimes, which would smooth peaks and dips, are left out.", "A reflectance is a flat surface's at normal incidence, and the colour is that of its mirror reflection in daylight. They and ε are means over polarisations. The film is free-standing and has that mean ε, and the sunlight is AM1.5G. The sphere is far smaller than the wavelength, and a value for a range is a mean over photon energy. The dip is the lowest clear local minimum from 390 to 750 nm, and its place is only rough.", "r²SCAN+rVV10 puts the filled d bands of Au too high, so any transitions from them begin too low, in a true metal by some tenths of an eV.", "The lowest plasmon is taken as the first energy at which ε₁ rises through zero with an ε₂ under 2, or under 5 if that zero is sharp. The strongest peak of energy loss can lie far higher. Over 8 eV ε₁ often grazes zero, so the plasmon can be many eV wide, and another zero could have counted. Its energy hasn't been tested against measurement."], "structure": {"cell": {"a": 7.815, "b": 4.171, "c": 6.46, "beta": 116.73}, "sites": [["Au", "2a", 0, 0, 0], ["Au", "2a", 0.2796, 0, 0.7646], ["As", "2a", 0.606, 0, 0.5795], ["Te", "2a", 0.7108, 0, 0.2457]], "relaxed_in": "r²SCAN+rVV10", "starting_structure": "a calculated one from the Alexandria database"}, "values": {"unscreened_plasma_energy_of_free_electrons_eV": 4.28, "least_unscreened_plasma_energy_over_polarisations_eV": 2.09, "polarisation_of_plasmon_and_onset": "in the direction in which the crystal conducts best", "lowest_plasmon_eV": 14.6, "interband_onset_eV": null, "reflectance_percent": {"450 nm": 44, "550 nm": 44, "633 nm": 42, "650 nm": 42}, "permittivity_at_633_nm": {"ε1": 7.8, "ε2": 12}, "dip_in_reflectance": {"wavelength_nm": 630, "reflectance_percent": 42}, "interband_ε2": {"0.5 eV": 25, "0.75 eV": 21, "1 eV": 23, "1.25 eV": 13, "1.5 eV": 12, "2 eV": 12, "3 eV": 15, "5 eV": 7.8}, "colour_CIELAB": {"L*": 72, "a*": -1, "b*": -1, "C*": 1}, "sunlight_absorbed_by_an_opaque_piece_percent": 49, "daylight_through_a_10_nm_film_percent": 31, "width_of_hyperbolic_range_eV": 0.51, "absorption_of_a_small_sphere_in_water_um2_per_um3": {"400 to 700 nm": 13, "700 to 1350 nm": 6.2}, "mean_interband_ε2_from_800_to_2500_nm": 19}, "ground_state": {"method": "r²SCAN+rVV10", "program": "dft", "energy_above_hull_meV_per_atom": 87, "magnetic_order": "none"}, "notes_on_the_results": {"notes": ["The free electrons' plasma energy is 4.28 eV (5.7 along b, 4.3 at 48° from c and 2.1 at 22° from a). The plasmon is given for light polarised in the direction in which the crystal conducts best. That polarisation's ε₁ first rises through zero at 1.93 eV, but with an ε₂ of 9.0 that is too damped to count as a plasmon. The lowest zero that is sharp, or has little loss, is the plasmon at 14.60 eV.", "Up to 8 eV, the mean ε₂ of the transitions between bands has local peaks of 26 at 0.9 eV and 17 at 3.4 eV. For light polarised in the direction in which the crystal conducts best, the ε₂ of the transitions between bands is already over 1 at 0.3 eV, the lowest energy that is looked at, so no onset is given. A clear window, in which it stays under 1 just above the plasmon, is looked for only where the plasmon lies under 5 eV.", "At 633 nm, depending on the polarisation, the reflectance runs from 40 to 44%, a contrast of 5 points by the unrounded values.", "The absorption of a small sphere of it in water has no strong, clear peak between 0.5 and 5 eV, but rises to 76 μm² per μm³ by 5 eV. The sphere's plasmon needs ε₁ near −3.5 and a small ε₂.", "From 1.00 eV to 1.51 eV the crystal is hyperbolic: ε₁ is negative for one polarisation and positive for another, and in both larger in size than ε₂. The loss matters least at 1.24 eV, where ε is −22 + 15i along b and 17 + 5.4i at 29° from a. Its lower end is set by the negative ε₁, and just beyond it ε is −32 + 33i along b. Its upper end is set by the negative ε₁, and just beyond it ε is −9.1 + 9.1i along b."]}, "run_times": {"this_property": ["r²SCAN+rVV10 single point with independent-particle optics (4 atoms, 726 k-points, 62 bands, k·p interpolation between the k-points): 97 s on 4 vCPUs (Intel Xeon)."]}}